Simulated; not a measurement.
{"formula": "BiGaO3", "space_group": "R3c", "property": "spin–orbit splittings at the band edges", "method": {"name": "r²SCAN with spin–orbit coupling", "program": "dft", "known_error": "In our tests on 11 semiconductors with no atom heavier than tellurium, r²SCAN's split-off energies were typically 5% under the measured ones (in Carrier and Wei, arXiv:cond-mat/0403409), while its gaps are usually too narrow, and its spin splittings have had only one test against measurement (Sakano et al., arXiv:1205.3005)."}, "notes": ["The bands, and so the gap, were made self-consistent with spin–orbit coupling, with no atom moved.", "Coordinates of k are in the reciprocal axes of the conventional cell.", "The remaining notes are on the crystal's structure and ground state.", "With spin–orbit coupling a gap in r²SCAN is usually too narrow, so it needn't be nearer the real one than the gap without."], "caution": "The crystal's structure or ground state is in some doubt; see the notes after the results.", "values": {"r²SCAN_gap_without_the_coupling_eV": 3.6, "r²SCAN_gap_with_the_coupling_eV": 3.16, "valence_top_at": "near k = (0, 0.25, 1.12)", "conduction_bottom_at": "near k = (0.06, 0.47, 1)", "valence_spin_splitting_meV": 19, "conduction_spin_splitting_meV": 89, "conduction_spin_splitting_coefficient_α_eV_Å": 0.63}, "structure": {"cell": {"a": 5.528, "c": 13.744}, "sites": [["Bi", "6a", 0, 0, 0], ["Ga", "6a", 0, 0, 0.2228], ["O", "18b", 0.1174, 0.3508, 0.2878]], "relaxed_in": "r²SCAN", "starting_structure": "a calculated one from the Materials Project"}, "ground_state": {"method": "r²SCAN", "program": "dft", "energy_above_hull_meV_per_atom": 51, "magnetic_order": "none"}, "notes_on_the_results": {"notes": ["Without the coupling, neither edge is a threefold level that lies clear of the other bands, so no split-off energy is given.", "Spins at the valence edge: the band's two branches lie 19 meV apart. The edge is a valley away from the k-points at which time reversal makes them meet, so it has no linear coefficient.", "Spins at the conduction edge: the band's two branches lie 89 meV apart. The edge lies 0.071 Å⁻¹ from the zone-boundary point k = (0, 0.5, 1), where time reversal makes them meet, and 24 meV lower than the band there. Near that point they part by 2αk, with a linear coefficient α of 0.63 eV Å along [1 0 0], 0.36 roughly along [1 3 2], and next to nothing at right angles to both. The spins mix Rashba's pattern with Dresselhaus's. Their component along any one axis makes up at most 76% of their squared length, with each direction of k weighted by its splitting squared. The points that are equivalent to it, or nearly, have other axes, and over them all the share is 72%. Rashba's pattern makes up 83% of the spins' squared length, with the same weights.", "The remaining notes are on the crystal's structure and ground state.", "Another structure of this formula, a measured one (COD 4002370) in space group Pcca, lies 35 meV per atom below the crystal.", "Without spin–orbit coupling, a wide gap in r²SCAN of an oxide of Bi is typically within about 10% of the measured edge of absorption."]}, "run_times": {"this_property": ["r²SCAN+SOC single point with band energies (10 atoms, 4×4×4 k-mesh, with a search for the band edges over many further k-points): 20 s on 16 vCPUs (AMD EPYC)."]}}